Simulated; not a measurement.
{"formula": "La4N2Te3", "space_group": "C2/m", "property": "effective masses", "method": {"name": "r²SCAN+rVV10 without spin–orbit coupling or phonons, as the bare bands' conductivity masses, averaged over each edge's carriers at 300 K", "program": "The DFT code and BoltzTraP2 26.3.1", "known_error": "In our tests against HSE06 with spin–orbit coupling, r²SCAN's mean masses were 8% off for the electrons of 12 semiconductors and 13% off for the holes of nine, which were mostly too light."}, "notes": ["A carrier's mass is the harmonic mean over directions.", "The distance to the next band is the least at one k-point, among the states within 0.1 eV of the edge.", "Spin–orbit coupling on its heavy atoms can change the masses markedly.", "Coordinates of k are in the reciprocal axes of the conventional cell.", "The remaining notes are on the crystal's structure and ground state.", "Without spin–orbit coupling, a narrow gap in r²SCAN+rVV10 of a compound of Sb, Te, Hg or Tl can be too wide as well as too narrow.", "With spin–orbit coupling a gap in r²SCAN+rVV10 is usually too narrow, so it needn't be nearer the real one than the gap without."], "caution": "Some of these results are doubtful; see the notes after them.", "structure": {"cell": {"a": 14.354, "b": 4.306, "c": 9.781, "beta": 121.31}, "sites": [["La", "4i", 0.1255, 0, 0.4139], ["La", "4i", 0.3086, 0, 0.8628], ["N", "4i", 0.3066, 0, 0.6359], ["Te", "2a", 0, 0, 0], ["Te", "4i", 0.3863, 0, 0.2783]], "relaxed_in": "r²SCAN+rVV10", "starting_structure": "a calculated one from the Alexandria database"}, "values": {"electron_mass_mₑ": 0.51, "electron_masses_by_direction_mₑ": {"along b": 0.28, "normal to the bc plane": 0.52, "along c": 2.2}, "electron_density_of_states_mass_mₑ": 0.64, "effective_density_of_conduction_states_at_300_K_per_cm3": 1.3e+19, "conduction_bottom_at": "zone-boundary point k = (1, 0, 0)", "distance_to_the_next_conduction_band_eV": 1.22, "hole_mass_mₑ": 0.99, "hole_masses_by_direction_mₑ": {"along b": 0.74, "at 10° from the normal to the ab plane": 0.87, "at 10° from a": 1.9}, "hole_density_of_states_mass_mₑ": 2.7, "effective_density_of_valence_states_at_300_K_per_cm3": 1.1e+20, "valence_top_at": "zone-boundary point k = (0, 0, 0.5)", "distance_to_the_next_valence_band_eV": 0.01}, "ground_state": {"method": "r²SCAN+rVV10", "program": "dft", "energy_above_hull_meV_per_atom": 33, "magnetic_order": "none"}, "notes_on_the_results": {"notes": ["With spin–orbit coupling the valence top is at Γ, so the holes' masses may differ from these.", "The remaining notes are on the crystal's structure and ground state.", "The crystal lies 33 meV per atom above another structure of this formula, one from the Materials Project in space group Pnma."]}, "run_times": {"this_property": ["r²SCAN+rVV10 single point with band energies, 6 runs (9 atoms, 48 k-points): from 10 s (bands at 58 k-points) to 17 s (bands at 320 k-points) on 16 vCPUs (AMD EPYC), summing to 82 s.", "BoltzTraP2, band interpolation and Boltzmann transport (9 atoms, 4 bands, 697 irreducible k-points): 21 s on 4 vCPUs (Intel Xeon).", "Together these used 23 vCPU-minutes."]}}